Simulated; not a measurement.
{"material": "amorphous Al₂O₃ on InSb", "family": "amorphous insulators on silicon, germanium and other cubic channels", "design": {"channel": "InSb", "host": "Al", "guest": null, "share": 0.2, "nitrogen": 0}, "what": "one periodic stack of amorphous Al₂O₃ and InSb(001), with two interfaces", "formula": "Al86In48O141Sb40", "method": "A stack is periodic, with two abrupt interfaces on InSb(001), and has no native oxide, interlayer, hydrogen or fixed charge. Both of the channel's faces end in In. The insulator has just enough extra anions to take the electrons of the faces' cut bonds. The insulator was melted and quenched between the faces by the learned potential PET-MAD, with every mass set to 25 u, under restraints that keep the channel whole, its back bonds free of anions, the anions apart and the film unpolarised. Then r²SCAN relaxed it for up to about eight steps at one k-point, with the channel's inner planes held, and lined up the two sides by the potentials at their atoms. The insulator's edges are medians over 6 cells of the glass alone, which PET-MAD quenched and r²SCAN relaxed. They are from PBE0 with 1/ε∞ of exact exchange, in one snapshot of PET-MAD's zero-point and 300 K vibrations. The channel's edges are HSE06's at r²SCAN's lattice, with the valence edge raised as spin–orbit coupling raises r²SCAN's. The code is our DFT code, but for the channel's lattice and spin–orbit shift and the glass's ε∞, which are VASP's.", "check_against_measurements": {"summary": "This method failed its check, against internal photoemission from one group on 12 channels and photoemission from seven groups on silicon. Between channels, a change in the insulator's conduction edge over the channel's valence edge was 0.68 eV off (root mean square), where 0.5 was allowed and predicting no change gives 0.70. A change of insulator was 0.69 eV off for electrons, against 0.64, and 0.87 for holes, against 0.92. Without silica, both were about twice as far off as predicting no change. Against internal photoemission, the conduction edges of insulators other than silica lay 0.5 eV too low on silicon, on average, and 0.5 eV too high on germanium. Barriers for holes were 0.7 eV too high on average, and Al₂O₃'s and HfO₂'s on silicon 0.9 to 2.3 eV too high. Nine of the alloy channels weren't compared, SiGe among them. The channel's gap, which the barrier for electrons subtracts, is unchecked, as are the density, the permittivity and the bonds.", "properties": {}}, "caveats": ["The potential feels no long-range field, and it sets where the ions near the interface end up, and so the interface's dipole. Melting eight pairs again in r²SCAN moved their mean barriers by up to 0.7 eV, and the standard errors leave that out.", "A stack has a gap if r²SCAN gives it over 0.3 eV at its one k-point. The others are averaged in, and the mean is unsound if they are the majority.", "By our own rule, a cell is partly crystallised if its cations' strongest Bragg peak is over half a perfect crystal's. Glassy ones have 0.15 to 0.4 of it, and some lie between.", "The hybrid's gaps of these glasses can miss those of real films by about 2 eV either way. Silica's is 9.9 eV against a measured 8.9 (Afanas'ev and Stesmans, 2000)."], "caution": "Some of these results are doubtful; see the notes after them.", "against_photoemission": "In this design's mean, the insulator's conduction edge over the channel's valence edge is 0.39 eV above one group's measured value, and the barrier for holes is 0.81 eV above what follows from that group's gap of the insulator.", "this_stack": {"electron_barrier_ev": 3.547, "hole_barrier_ev": 3.687, "r2scan_gap_at_one_k_point_ev": 1.048}, "mean_of_all_stacks": {"electron_barrier_ev": 3.418, "hole_barrier_ev": 3.815, "percent_with_a_gap": 100.0}, "partly_crystallised": false, "strongest_bragg_peak_of_the_cations": 0.159, "mean_atom_of_the_channel_faces": {"bonds_to_insulator_anions": 2.375, "bonds_to_insulator_cations": 0.438, "bonds_along_the_face": 0.0, "share_with_under_four_bonds": 0.0}, "largest_force_left_ev_angstrom": 0.137, "quench_ps": 13.8, "structure_from_learned_potential": {"lattice_angstrom": [[13.113, 0.0, 0.0], [0.0, 13.113, 0.0], [0.0, 0.0, 33.884]], "sites_fractional": [["In", 0.9895, 0.9755, 0.4634], ["In", 0.1979, 0.2499, 0.498], ["In", 0.9807, 0.4452, 0.4951], ["In", 0.2616, 0.7762, 0.4968], ["In", 0.4792, 0.9709, 0.4619], ["In", 0.7598, 0.2596, 0.4725], ["In", 0.5279, 0.5241, 0.4721], ["In", 0.7881, 0.7568, 0.4769], ["Sb", 0.1243, 0.3752, 0.4371], ["Sb", 0.3602, 0.1395, 0.4403], ["Sb", 0.1469, 0.866, 0.4319], ["Sb", 0.368, 0.6364, 0.4395], ["Sb", 0.6368, 0.3852, 0.4255], ["Sb", 0.871, 0.123, 0.428], ["Sb", 0.6359, 0.856, 0.4304], ["Sb", 0.8982, 0.6068, 0.4384], ["In", 0.0046, 0.253, 0.386], ["In", 0.2563, 0.0086, 0.3866], ["In", 0.0044, 0.747, 0.3881], ["In", 0.2557, 0.5063, 0.3884], ["In", 0.4949, 0.248, 0.3881], ["In", 0.7442, 0.9952, 0.3838], ["In", 0.4926, 0.741, 0.3857], ["In", 0.7654, 0.5152, 0.3843], ["Sb", 0.125, 0.125, 0.3386], ["Sb", 0.375, 0.375, 0.3386], ["Sb", 0.125, 0.625, 0.3386], ["Sb", 0.375, 0.875, 0.3386], ["Sb", 0.625, 0.125, 0.3386], ["Sb", 0.875, 0.375, 0.3386], ["Sb", 0.625, 0.625, 0.3386], ["Sb", 0.875, 0.875, 0.3386], ["In", 0.0, 0.0, 0.2902], ["In", 0.25, 0.25, 0.2902], ["In", 0.0, 0.5, 0.2902], ["In", 0.25, 0.75, 0.2902], ["In", 0.5, 0.0, 0.2902], ["In", 0.75, 0.25, 0.2902], ["In", 0.5, 0.5, 0.2902], ["In", 0.75, 0.75, 0.2902], ["Sb", 0.125, 0.375, 0.2419], ["Sb", 0.375, 0.125, 0.2419], ["Sb", 0.125, 0.875, 0.2419], ["Sb", 0.375, 0.625, 0.2419], ["Sb", 0.625, 0.375, 0.2419], ["Sb", 0.875, 0.125, 0.2419], ["Sb", 0.625, 0.875, 0.2419], ["Sb", 0.875, 0.625, 0.2419], ["In", 0.0, 0.25, 0.1935], ["In", 0.25, 0.0, 0.1935], ["In", 0.0, 0.75, 0.1935], ["In", 0.25, 0.5, 0.1935], ["In", 0.5, 0.25, 0.1935], ["In", 0.75, 0.0, 0.1935], ["In", 0.5, 0.75, 0.1935], ["In", 0.75, 0.5, 0.1935], ["Sb", 0.125, 0.125, 0.1451], ["Sb", 0.375, 0.375, 0.1451], ["Sb", 0.125, 0.625, 0.1451], ["Sb", 0.375, 0.875, 0.1451], ["Sb", 0.625, 0.125, 0.1451], ["Sb", 0.875, 0.375, 0.1451], ["Sb", 0.625, 0.625, 0.1451], ["Sb", 0.875, 0.875, 0.1451], ["In", 0.9974, 0.0029, 0.0966], ["In", 0.2539, 0.2448, 0.0954], ["In", 0.9995, 0.5041, 0.0954], ["In", 0.2391, 0.7595, 0.1005], ["In", 0.489, 0.0112, 0.0979], ["In", 0.7416, 0.2594, 0.0972], ["In", 0.5058, 0.4964, 0.0963], ["In", 0.7419, 0.7586, 0.0964], ["Sb", 0.127, 0.3746, 0.0486], ["Sb", 0.3868, 0.1391, 0.045], ["Sb", 0.1362, 0.8897, 0.0497], ["Sb", 0.3719, 0.6365, 0.0575], ["Sb", 0.6236, 0.3771, 0.0416], ["Sb", 0.8606, 0.1294, 0.0505], ["Sb", 0.6023, 0.8784, 0.0515], ["Sb", 0.8808, 0.646, 0.0487], ["In", 0.9779, 0.2656, 0.0052], ["In", 0.2706, 0.0011, 0.9971], ["In", 0.9853, 0.7994, 0.0037], ["In", 0.2758, 0.497, 0.0093], ["In", 0.4935, 0.2702, 0.984], ["In", 0.6873, 0.0486, 0.0117], ["In", 0.4508, 0.7719, 0.0019], ["In", 0.7823, 0.4928, 0.0057], ["O", 0.9052, 0.8551, 0.494], ["O", 0.107, 0.2285, 0.8111], ["O", 0.7823, 0.3551, 0.6919], ["Al", 0.8073, 0.0743, 0.8768], ["Al", 0.4124, 0.6005, 0.7113], ["O", 0.7192, 0.9701, 0.9593], ["O", 0.5758, 0.3805, 0.7106], ["O", 0.3744, 0.3004, 0.679], ["O", 0.4018, 0.6137, 0.8901], ["Al", 0.2313, 0.2774, 0.6016], ["Al", 0.8352, 0.9113, 0.9409], ["O", 0.9548, 0.1317, 0.6757], ["Al", 0.1376, 0.8293, 0.9288], ["O", 0.3753, 0.8931, 0.9712], ["Al", 0.9272, 0.678, 0.843], ["Al", 0.2008, 0.564, 0.5437], ["O", 0.5233, 0.6871, 0.8324], ["Al", 0.9299, 0.2389, 0.9123], ["Al", 0.9948, 0.4956, 0.7756], ["O", 0.3964, 0.5174, 0.666], ["O", 0.8395, 0.2299, 0.7925], ["O", 0.611, 0.8779, 0.8181], ["O", 0.3017, 0.5231, 0.7337], ["O", 0.4848, 0.4117, 0.5158], ["Al", 0.5994, 0.3829, 0.835], ["O", 0.3849, 0.4019, 0.984], ["O", 0.6333, 0.4071, 0.788], ["O", 0.2728, 0.2576, 0.5519], ["Al", 0.5189, 0.7985, 0.6089], ["O", 0.3251, 0.9905, 0.9018], ["O", 0.9692, 0.662, 0.5591], ["O", 0.8453, 0.7162, 0.7517], ["O", 0.6363, 0.8057, 0.5813], ["Al", 0.7226, 0.2049, 0.8113], ["Al", 0.5935, 0.0861, 0.9261], ["O", 0.541, 0.6075, 0.5274], ["O", 0.3313, 0.1922, 0.617], ["O", 0.8022, 0.5425, 0.9445], ["O", 0.5736, 0.306, 0.9209], ["O", 0.1522, 0.6675, 0.5131], ["O", 0.0168, 0.927, 0.651], ["Al", 0.3772, 0.4615, 0.7698], ["O", 0.8428, 0.9569, 0.8938], ["O", 0.469, 0.9229, 0.7233], ["Al", 0.239, 0.191, 0.8244], ["Al", 0.4071, 0.1596, 0.6599], ["O", 0.0576, 0.072, 0.5958], ["Al", 0.3687, 0.1681, 0.5674], ["Al", 0.475, 0.2337, 0.7942], ["Al", 0.9694, 0.2488, 0.7922], ["Al", 0.8818, 0.2341, 0.7022], ["O", 0.4248, 0.3336, 0.7619], ["O", 0.1598, 0.8276, 0.7992], ["Al", 0.7615, 0.8377, 0.5979], ["O", 0.9978, 0.3529, 0.91], ["Al", 0.0309, 0.6959, 0.7122], ["Al", 0.9199, 0.819, 0.7749], ["O", 0.6199, 0.2663, 0.6378], ["Al", 0.6571, 0.3584, 0.6702], ["Al", 0.7624, 0.8142, 0.7316], ["Al", 0.8343, 0.6292, 0.5637], ["O", 0.8463, 0.5394, 0.6679], ["O", 0.0582, 0.6858, 0.8658], ["O", 0.6397, 0.6568, 0.8986], ["Al", 0.058, 0.1377, 0.6418], ["O", 0.6055, 0.1961, 0.7798], ["Al", 0.2332, 0.9862, 0.6723], ["O", 0.5253, 0.6439, 0.6838], ["Al", 0.2532, 0.7496, 0.6842], ["O", 0.1728, 0.4327, 0.6874], ["Al", 0.5558, 0.8922, 0.7643], ["O", 0.8904, 0.4986, 0.5521], ["Al", 0.5021, 0.6946, 0.9175], ["O", 0.4243, 0.9737, 0.835], ["O", 0.8784, 0.664, 0.8914], ["Al", 0.3311, 0.0121, 0.8], ["O", 0.0215, 0.5261, 0.9262], ["Al", 0.1437, 0.8945, 0.7542], ["Al", 0.0958, 0.7291, 0.559], ["O", 0.0964, 0.4727, 0.5377], ["Al", 0.0894, 0.8022, 0.8398], ["O", 0.3591, 0.0352, 0.6747], ["Al", 0.4527, 0.5767, 0.8457], ["O", 0.2117, 0.8722, 0.7018], ["O", 0.9644, 0.3382, 0.6725], ["O", 0.3547, 0.7273, 0.7191], ["O", 0.9075, 0.4017, 0.9863], ["O", 0.2657, 0.3261, 0.8144], ["O", 0.378, 0.3928, 0.891], ["Al", 0.0425, 0.1009, 0.7182], ["O", 0.984, 0.2122, 0.7404], ["O", 0.2485, 0.5125, 0.9413], ["O", 0.8568, 0.342, 0.5092], ["Al", 0.0015, 0.1281, 0.551], ["O", 0.8775, 0.1542, 0.5656], ["O", 0.7309, 0.736, 0.6827], ["O", 0.5004, 0.1338, 0.8912], ["O", 0.4927, 0.2114, 0.5546], ["Al", 0.5976, 0.7548, 0.6889], ["Al", 0.9023, 0.4373, 0.9353], ["O", 0.9882, 0.1683, 0.9532], ["Al", 0.8015, 0.4799, 0.7125], ["O", 0.3282, 0.5426, 0.543], ["Al", 0.7101, 0.9622, 0.8037], ["O", 0.1285, 0.885, 0.8794], ["O", 0.7975, 0.3899, 0.6078], ["Al", 0.0813, 0.9399, 0.6075], ["O", 0.6919, 0.2932, 0.8519], ["Al", 0.8898, 0.4235, 0.6432], ["Al", 0.9096, 0.8699, 0.6681], ["Al", 0.6006, 0.4765, 0.748], ["Al", 0.1289, 0.3702, 0.8122], ["Al", 0.6392, 0.6264, 0.847], ["O", 0.3422, 0.049, 0.5512], ["Al", 0.8116, 0.3852, 0.5556], ["Al", 0.0076, 0.653, 0.9125], ["O", 0.2375, 0.3984, 0.6206], ["O", 0.5497, 0.9567, 0.9236], ["O", 0.7609, 0.7912, 0.9376], ["O", 0.7976, 0.9033, 0.6401], ["O", 0.706, 0.5537, 0.7364], ["O", 0.4906, 0.2988, 0.8398], ["O", 0.5631, 0.7702, 0.9562], ["O", 0.2262, 0.0489, 0.8305], ["O", 0.5396, 0.8503, 0.6559], ["Al", 0.3968, 0.0735, 0.8696], ["O", 0.6282, 0.8037, 0.7365], ["Al", 0.3208, 0.3859, 0.9386], ["O", 0.5319, 0.0028, 0.5215], ["O", 0.8157, 0.3221, 0.9222], ["Al", 0.6566, 0.4524, 0.5973], ["Al", 0.4712, 0.2993, 0.7148], ["O", 0.3129, 0.1873, 0.8727], ["Al", 0.3078, 0.6325, 0.9284], ["Al", 0.4182, 0.9469, 0.5419], ["O", 0.6733, 0.3726, 0.5533], ["O", 0.9367, 0.5922, 0.8054], ["O", 0.1438, 0.1097, 0.9008], ["Al", 0.6304, 0.1165, 0.7319], ["O", 0.1599, 0.6624, 0.698], ["O", 0.3858, 0.8765, 0.4992], ["O", 0.2313, 0.7382, 0.9257], ["O", 0.5094, 0.0848, 0.6361], ["O", 0.6639, 0.0994, 0.576], ["O", 0.2203, 0.8045, 0.5586], ["Al", 0.4914, 0.8295, 0.8355], ["Al", 0.583, 0.1171, 0.5368], ["O", 0.008, 0.4635, 0.6195], ["Al", 0.1129, 0.4249, 0.9099], ["O", 0.6351, 0.4802, 0.6484], ["O", 0.8199, 0.9367, 0.5666], ["O", 0.9036, 0.1626, 0.8736], ["Al", 0.8113, 0.5959, 0.7767], ["Al", 0.9332, 0.9057, 0.5407], ["O", 0.0733, 0.007, 0.7502], ["O", 0.7498, 0.7013, 0.5318], ["O", 0.7668, 0.1441, 0.7126], ["Al", 0.6286, 0.6673, 0.5617], ["Al", 0.4538, 0.5145, 0.5504], ["O", 0.7628, 0.0956, 0.6358], ["O", 0.1653, 0.4368, 0.861], ["Al", 0.4201, 0.9058, 0.9223], ["O", 0.7499, 0.6335, 0.8209], ["Al", 0.4578, 0.2705, 0.8927], ["O", 0.2124, 0.9373, 0.6222], ["O", 0.5838, 0.1319, 0.9753], ["O", 0.8358, 0.9194, 0.7083], ["Al", 0.6436, 0.8674, 0.9438], ["O", 0.5149, 0.4723, 0.5937], ["Al", 0.2466, 0.1967, 0.9237], ["Al", 0.7946, 0.0677, 0.5859], ["O", 0.1114, 0.2554, 0.6259], ["O", 0.065, 0.2182, 0.5241], ["O", 0.7384, 0.0727, 0.831], ["O", 0.8694, 0.4797, 0.7552], ["Al", 0.6987, 0.2729, 0.904], ["O", 0.6313, 0.0217, 0.689], ["O", 0.7097, 0.1364, 0.9073], ["O", 0.4447, 0.8264, 0.7855], ["O", 0.9562, 0.8015, 0.8239], ["O", 0.9932, 0.379, 0.8049], ["Al", 0.0238, 0.5391, 0.576], ["O", 0.5696, 0.5068, 0.8519], ["O", 0.1363, 0.4677, 0.7743], ["O", 0.0314, 0.7535, 0.945], ["O", 0.4143, 0.6602, 0.9582], ["O", 0.0289, 0.5716, 0.7317], ["O", 0.5077, 0.1719, 0.71], ["Al", 0.0924, 0.0788, 0.9481], ["Al", 0.0896, 0.3807, 0.6497], ["O", 0.3688, 0.1459, 0.7979], ["Al", 0.2979, 0.4142, 0.851], ["O", 0.2841, 0.9434, 0.7611], ["O", 0.1442, 0.0895, 0.6791], ["Al", 0.2894, 0.8375, 0.6008], ["Al", 0.3024, 0.4181, 0.6654], ["Al", 0.7662, 0.0222, 0.6805], ["O", 0.4577, 0.8083, 0.8883], ["O", 0.5281, 0.6644, 0.6048], ["O", 0.8026, 0.8869, 0.7798], ["Al", 0.6325, 0.1382, 0.6273], ["O", 0.9395, 0.7354, 0.6748], ["O", 0.3766, 0.2458, 0.9383], ["O", 0.4815, 0.5383, 0.7518], ["O", 0.9208, 0.9221, 0.9785], ["Al", 0.5147, 0.5567, 0.6398], ["O", 0.4195, 0.8653, 0.5839], ["Al", 0.5026, 0.9794, 0.6762], ["Al", 0.8281, 0.6716, 0.6575], ["O", 0.632, 0.0062, 0.764], ["O", 0.7109, 0.5674, 0.5793], ["O", 0.1381, 0.6164, 0.5863], ["Al", 0.1964, 0.0016, 0.878], ["Al", 0.1629, 0.5288, 0.7263], ["Al", 0.7654, 0.6614, 0.9208], ["O", 0.0266, 0.8087, 0.7419], ["O", 0.996, 0.0148, 0.523], ["O", 0.8193, 0.7143, 0.6074], ["O", 0.2042, 0.1348, 0.9698], ["O", 0.138, 0.9492, 0.9538], ["Al", 0.5645, 0.3144, 0.5322], ["O", 0.0307, 0.8529, 0.5713], ["O", 0.1986, 0.3261, 0.9286], ["O", 0.6283, 0.213, 0.504], ["Al", 0.3686, 0.8481, 0.7437], ["O", 0.3098, 0.7553, 0.6389], ["O", 0.3637, 0.5028, 0.8194]]}, "structure_after_r2scan": {"lattice_angstrom": [[13.113, 0.0, 0.0], [0.0, 13.113, 0.0], [0.0, 0.0, 33.884]], "sites_fractional": [["In", 0.9874, 0.9716, 0.4639], ["In", 0.1892, 0.2444, 0.4961], ["In", 0.9745, 0.445, 0.4962], ["In", 0.2604, 0.7706, 0.4976], ["In", 0.4771, 0.9721, 0.4648], ["In", 0.7597, 0.2476, 0.4782], ["In", 0.5273, 0.5188, 0.4735], ["In", 0.7821, 0.7565, 0.4776], ["Sb", 0.1175, 0.3758, 0.4375], ["Sb", 0.3582, 0.1381, 0.4408], ["Sb", 0.1461, 0.864, 0.433], ["Sb", 0.3686, 0.6326, 0.4402], ["Sb", 0.6402, 0.3786, 0.4294], ["Sb", 0.8702, 0.1206, 0.429], ["Sb", 0.6323, 0.8591, 0.4315], ["Sb", 0.8934, 0.606, 0.4392], ["In", 0.0025, 0.2518, 0.3859], ["In", 0.2549, 0.0071, 0.3868], ["In", 0.003, 0.7457, 0.3886], ["In", 0.2533, 0.504, 0.3889], ["In", 0.4955, 0.2487, 0.389], ["In", 0.743, 0.9942, 0.3837], ["In", 0.4921, 0.7405, 0.3861], ["In", 0.7618, 0.5109, 0.385], ["Sb", 0.125, 0.125, 0.3386], ["Sb", 0.375, 0.375, 0.3386], ["Sb", 0.125, 0.625, 0.3386], ["Sb", 0.375, 0.875, 0.3386], ["Sb", 0.625, 0.125, 0.3386], ["Sb", 0.875, 0.375, 0.3386], ["Sb", 0.625, 0.625, 0.3386], ["Sb", 0.875, 0.875, 0.3386], ["In", 0.0, 0.0, 0.2902], ["In", 0.25, 0.25, 0.2902], ["In", 0.0, 0.5, 0.2902], ["In", 0.25, 0.75, 0.2902], ["In", 0.5, 0.0, 0.2902], ["In", 0.75, 0.25, 0.2902], ["In", 0.5, 0.5, 0.2902], ["In", 0.75, 0.75, 0.2902], ["Sb", 0.125, 0.375, 0.2419], ["Sb", 0.375, 0.125, 0.2419], ["Sb", 0.125, 0.875, 0.2419], ["Sb", 0.375, 0.625, 0.2419], ["Sb", 0.625, 0.375, 0.2419], ["Sb", 0.875, 0.125, 0.2419], ["Sb", 0.625, 0.875, 0.2419], ["Sb", 0.875, 0.625, 0.2419], ["In", 0.0, 0.25, 0.1935], ["In", 0.25, 0.0, 0.1935], ["In", 0.0, 0.75, 0.1935], ["In", 0.25, 0.5, 0.1935], ["In", 0.5, 0.25, 0.1935], ["In", 0.75, 0.0, 0.1935], ["In", 0.5, 0.75, 0.1935], ["In", 0.75, 0.5, 0.1935], ["Sb", 0.125, 0.125, 0.1451], ["Sb", 0.375, 0.375, 0.1451], ["Sb", 0.125, 0.625, 0.1451], ["Sb", 0.375, 0.875, 0.1451], ["Sb", 0.625, 0.125, 0.1451], ["Sb", 0.875, 0.375, 0.1451], ["Sb", 0.625, 0.625, 0.1451], ["Sb", 0.875, 0.875, 0.1451], ["In", 0.9972, 0.0027, 0.0962], ["In", 0.2537, 0.2458, 0.095], ["In", 0.0007, 0.5033, 0.0955], ["In", 0.2413, 0.7574, 0.1005], ["In", 0.4891, 0.0114, 0.0982], ["In", 0.7425, 0.2589, 0.0968], ["In", 0.5068, 0.4957, 0.096], ["In", 0.7436, 0.7576, 0.0965], ["Sb", 0.1303, 0.3775, 0.0477], ["Sb", 0.3878, 0.1392, 0.0445], ["Sb", 0.1407, 0.8909, 0.0499], ["Sb", 0.3761, 0.6379, 0.0568], ["Sb", 0.6249, 0.377, 0.041], ["Sb", 0.8614, 0.129, 0.0496], ["Sb", 0.6042, 0.8788, 0.0521], ["Sb", 0.883, 0.645, 0.0485], ["In", 0.9826, 0.2653, 0.0059], ["In", 0.2741, 0.9996, 0.9959], ["In", 0.9937, 0.794, 0.0042], ["In", 0.2812, 0.4983, 0.0084], ["In", 0.4951, 0.2691, 0.9832], ["In", 0.6864, 0.0483, 0.0115], ["In", 0.4565, 0.7741, 0.001], ["In", 0.7853, 0.4908, 0.0057], ["O", 0.9004, 0.8537, 0.494], ["O", 0.1109, 0.2274, 0.8114], ["O", 0.7804, 0.3574, 0.6922], ["Al", 0.8084, 0.0678, 0.879], ["Al", 0.4089, 0.599, 0.7119], ["O", 0.7261, 0.9623, 0.9628], ["O", 0.5718, 0.3816, 0.7105], ["O", 0.3727, 0.2884, 0.6772], ["O", 0.4073, 0.6134, 0.8903], ["Al", 0.2161, 0.2774, 0.5981], ["Al", 0.8408, 0.9054, 0.9434], ["O", 0.9503, 0.1302, 0.6773], ["Al", 0.1426, 0.8277, 0.9286], ["O", 0.3828, 0.8965, 0.9703], ["Al", 0.9316, 0.6738, 0.8437], ["Al", 0.1939, 0.5625, 0.5443], ["O", 0.5281, 0.684, 0.8329], ["Al", 0.9291, 0.2345, 0.9142], ["Al", 0.9947, 0.4933, 0.7749], ["O", 0.3932, 0.5114, 0.6669], ["O", 0.8476, 0.2237, 0.7965], ["O", 0.6131, 0.879, 0.8176], ["O", 0.2994, 0.5254, 0.7346], ["O", 0.4795, 0.4081, 0.517], ["Al", 0.6003, 0.3784, 0.8344], ["O", 0.3884, 0.399, 0.9842], ["O", 0.6316, 0.4062, 0.7876], ["O", 0.2657, 0.2612, 0.5492], ["Al", 0.5122, 0.7989, 0.6104], ["O", 0.3291, 0.9909, 0.9004], ["O", 0.9631, 0.6616, 0.5589], ["O", 0.8433, 0.7135, 0.7522], ["O", 0.6295, 0.8046, 0.5824], ["Al", 0.7308, 0.201, 0.8152], ["Al", 0.5903, 0.0881, 0.9248], ["O", 0.5354, 0.6054, 0.528], ["O", 0.3095, 0.1856, 0.6136], ["O", 0.8059, 0.5388, 0.9447], ["O", 0.5729, 0.301, 0.9211], ["O", 0.1464, 0.6658, 0.5132], ["O", 0.0121, 0.9265, 0.6511], ["Al", 0.3754, 0.4606, 0.7699], ["O", 0.843, 0.9508, 0.8962], ["O", 0.4696, 0.9281, 0.7251], ["Al", 0.2441, 0.1926, 0.8233], ["Al", 0.3819, 0.1548, 0.6552], ["O", 0.0457, 0.0712, 0.5961], ["Al", 0.3568, 0.168, 0.5646], ["Al", 0.482, 0.2298, 0.79], ["Al", 0.9751, 0.2468, 0.7926], ["Al", 0.8824, 0.2351, 0.7035], ["O", 0.423, 0.3345, 0.7606], ["O", 0.1602, 0.8255, 0.7992], ["Al", 0.7561, 0.836, 0.5976], ["O", 0.9965, 0.348, 0.9103], ["Al", 0.0283, 0.6933, 0.7117], ["Al", 0.9201, 0.8132, 0.7759], ["O", 0.6145, 0.2564, 0.6447], ["Al", 0.6546, 0.3582, 0.6708], ["Al", 0.7616, 0.8125, 0.7316], ["Al", 0.8279, 0.6289, 0.5639], ["O", 0.8428, 0.5394, 0.6687], ["O", 0.0634, 0.6829, 0.8662], ["O", 0.644, 0.6538, 0.8991], ["Al", 0.0499, 0.1376, 0.6418], ["O", 0.618, 0.193, 0.7851], ["Al", 0.222, 0.983, 0.6725], ["O", 0.5208, 0.6432, 0.6841], ["Al", 0.2494, 0.7494, 0.6848], ["O", 0.1723, 0.4287, 0.6875], ["Al", 0.5584, 0.8933, 0.7649], ["O", 0.8835, 0.4986, 0.5537], ["Al", 0.5081, 0.6941, 0.9173], ["O", 0.426, 0.9713, 0.8332], ["O", 0.8844, 0.6591, 0.8921], ["Al", 0.3331, 0.0111, 0.7982], ["O", 0.0262, 0.5213, 0.9266], ["Al", 0.1423, 0.8912, 0.754], ["Al", 0.0894, 0.7282, 0.5588], ["O", 0.0892, 0.4717, 0.539], ["Al", 0.0916, 0.8, 0.84], ["O", 0.3461, 0.0346, 0.6766], ["Al", 0.4558, 0.574, 0.8458], ["O", 0.2019, 0.8699, 0.7015], ["O", 0.9617, 0.3378, 0.674], ["O", 0.3521, 0.7282, 0.7192], ["O", 0.9118, 0.401, 0.9872], ["O", 0.2676, 0.3281, 0.8132], ["O", 0.3794, 0.3922, 0.8904], ["Al", 0.0406, 0.0996, 0.7186], ["O", 0.9864, 0.2123, 0.7409], ["O", 0.2587, 0.5145, 0.9434], ["O", 0.8534, 0.3402, 0.512], ["Al", 0.991, 0.1269, 0.5508], ["O", 0.8643, 0.1498, 0.5632], ["O", 0.728, 0.7341, 0.683], ["O", 0.4983, 0.1317, 0.89], ["O", 0.4839, 0.2097, 0.5566], ["Al", 0.5949, 0.7537, 0.6892], ["Al", 0.9044, 0.4342, 0.9359], ["O", 0.9925, 0.1666, 0.9546], ["Al", 0.7986, 0.4811, 0.7135], ["O", 0.3218, 0.5431, 0.5431], ["Al", 0.7146, 0.9607, 0.8036], ["O", 0.1321, 0.8832, 0.8793], ["O", 0.7917, 0.3885, 0.6094], ["Al", 0.0741, 0.9397, 0.6071], ["O", 0.6957, 0.2939, 0.8534], ["Al", 0.8841, 0.4214, 0.6449], ["Al", 0.904, 0.8695, 0.6673], ["Al", 0.5975, 0.4764, 0.7481], ["Al", 0.1309, 0.3701, 0.8113], ["Al", 0.6421, 0.6208, 0.8476], ["O", 0.333, 0.048, 0.549], ["Al", 0.8056, 0.3848, 0.5575], ["Al", 0.0135, 0.6487, 0.9128], ["O", 0.2325, 0.3944, 0.6198], ["O", 0.5569, 0.9566, 0.923], ["O", 0.7669, 0.7863, 0.9387], ["O", 0.7936, 0.9016, 0.6393], ["O", 0.7037, 0.5538, 0.7375], ["O", 0.4918, 0.2947, 0.8381], ["O", 0.5687, 0.771, 0.9558], ["O", 0.2321, 0.0491, 0.8306], ["O", 0.5349, 0.852, 0.6575], ["Al", 0.3959, 0.0741, 0.866], ["O", 0.6273, 0.8043, 0.7364], ["Al", 0.3236, 0.386, 0.9385], ["O", 0.5267, 0.0008, 0.5245], ["O", 0.8159, 0.3174, 0.925], ["Al", 0.6499, 0.4546, 0.5975], ["Al", 0.4703, 0.2949, 0.7138], ["O", 0.3145, 0.1904, 0.8721], ["Al", 0.3149, 0.6334, 0.9287], ["Al", 0.411, 0.9453, 0.5429], ["O", 0.6672, 0.3722, 0.5547], ["O", 0.9406, 0.5911, 0.8052], ["O", 0.1475, 0.1082, 0.9007], ["Al", 0.6364, 0.1227, 0.7365], ["O", 0.1578, 0.6602, 0.698], ["O", 0.3834, 0.8731, 0.5001], ["O", 0.2391, 0.7397, 0.9268], ["O", 0.4943, 0.0882, 0.6394], ["O", 0.6519, 0.0876, 0.5833], ["O", 0.2156, 0.8019, 0.5588], ["Al", 0.4954, 0.8261, 0.8351], ["Al", 0.5768, 0.1132, 0.5429], ["O", 0.0023, 0.4627, 0.6206], ["Al", 0.1105, 0.4182, 0.9085], ["O", 0.6292, 0.4785, 0.6484], ["O", 0.8129, 0.9352, 0.5663], ["O", 0.9043, 0.1555, 0.8766], ["Al", 0.8116, 0.5938, 0.7776], ["Al", 0.9266, 0.9052, 0.5408], ["O", 0.0743, 0.0054, 0.75], ["O", 0.7434, 0.7023, 0.5324], ["O", 0.769, 0.1465, 0.7158], ["Al", 0.6215, 0.668, 0.5623], ["Al", 0.4471, 0.5128, 0.5507], ["O", 0.7687, 0.0994, 0.638], ["O", 0.1659, 0.4341, 0.8608], ["Al", 0.426, 0.9076, 0.9208], ["O", 0.7543, 0.6285, 0.8228], ["Al", 0.4562, 0.2684, 0.8909], ["O", 0.205, 0.9364, 0.622], ["O", 0.5825, 0.1291, 0.9749], ["O", 0.8313, 0.9202, 0.7079], ["Al", 0.6501, 0.8663, 0.9429], ["O", 0.5079, 0.4722, 0.5942], ["Al", 0.249, 0.1968, 0.9233], ["Al", 0.7864, 0.0655, 0.5881], ["O", 0.1, 0.256, 0.6249], ["O", 0.0602, 0.2181, 0.5264], ["O", 0.7424, 0.0672, 0.833], ["O", 0.8675, 0.4776, 0.756], ["Al", 0.6997, 0.271, 0.9051], ["O", 0.6293, 0.0373, 0.6851], ["O", 0.7096, 0.1338, 0.9081], ["O", 0.449, 0.8215, 0.7853], ["O", 0.9578, 0.798, 0.8249], ["O", 0.9953, 0.3774, 0.8047], ["Al", 0.0167, 0.5389, 0.577], ["O", 0.5715, 0.5022, 0.8527], ["O", 0.136, 0.4681, 0.7739], ["O", 0.0386, 0.749, 0.9455], ["O", 0.4211, 0.661, 0.9584], ["O", 0.0262, 0.5678, 0.7303], ["O", 0.5107, 0.1725, 0.7248], ["Al", 0.0966, 0.0776, 0.9479], ["Al", 0.0848, 0.3802, 0.6502], ["O", 0.3719, 0.145, 0.7981], ["Al", 0.2991, 0.4142, 0.8505], ["O", 0.2842, 0.9386, 0.7607], ["O", 0.1382, 0.0904, 0.6785], ["Al", 0.2828, 0.8363, 0.6012], ["Al", 0.2995, 0.4121, 0.6641], ["Al", 0.7693, 0.0291, 0.6829], ["O", 0.4634, 0.8083, 0.8878], ["O", 0.521, 0.6646, 0.6057], ["O", 0.8056, 0.8843, 0.7799], ["Al", 0.628, 0.1268, 0.6366], ["O", 0.9356, 0.7352, 0.675], ["O", 0.3775, 0.2454, 0.9379], ["O", 0.4794, 0.5393, 0.7524], ["O", 0.9292, 0.9178, 0.9799], ["Al", 0.5088, 0.5555, 0.6403], ["O", 0.4127, 0.8662, 0.5854], ["Al", 0.4962, 0.9841, 0.678], ["Al", 0.8248, 0.6705, 0.6575], ["O", 0.6409, 0.0034, 0.7623], ["O", 0.7039, 0.5683, 0.5796], ["O", 0.1315, 0.6164, 0.5867], ["Al", 0.1999, 1.0, 0.8776], ["Al", 0.1617, 0.5279, 0.7258], ["Al", 0.7702, 0.658, 0.9208], ["O", 0.0255, 0.804, 0.7427], ["O", 0.9911, 0.0134, 0.523], ["O", 0.8147, 0.7128, 0.6077], ["O", 0.2079, 0.1343, 0.9697], ["O", 0.1425, 0.9477, 0.9536], ["Al", 0.5589, 0.3107, 0.5342], ["O", 0.025, 0.8521, 0.5711], ["O", 0.2001, 0.327, 0.9288], ["O", 0.6275, 0.2063, 0.5097], ["Al", 0.3721, 0.846, 0.7444], ["O", 0.3053, 0.7556, 0.6395], ["O", 0.3642, 0.5038, 0.8197]]}, "definitions": "The barrier for holes is the channel's valence edge less the insulator's, and that for electrons is the insulator's conduction edge less the channel's. By our own rule, the glass's valence edge passes over one filled level for every 20 anions, which in oxides usually puts it 0.2 to 0.7 eV under the highest, and with nitrogen can put it further. Its conduction edge passes over up to as many empty levels that are spread over fewer than ten atoms.", "notes_on_the_results": {"caveats": ["The channel has next to no gap in this calculation, and any that the real one has would lower the barrier for electrons."]}, "run_times": ["r²SCAN and HSE06 on the channel's crystal in our DFT code (8 atoms): 59 s on 16 vCPUs (AMD EPYC).", "melt, quench and vibrations of the glass with PET-MAD, 6 runs (125 atoms): 1,840 to 2,189 s each on 4 vCPUs (Intel Xeon).", "r²SCAN relaxation of the glass in our DFT code, 6 runs (125 atoms): 111 to 282 s each on 16 vCPUs (AMD EPYC, Intel Xeon).", "levels of the glass in our DFT code, once with HSE06 and twice with dielectric-dependent PBE0, 6 runs (125 atoms): 141 to 354 s each on 16 vCPUs (AMD EPYC, Intel Xeon).", "melt and quench of the insulator on the channel with PET-MAD, 10 runs (315 atoms): 765 to 2,142 s each on 16 vCPUs (AMD EPYC, Intel Xeon).", "r²SCAN relaxation of the stack in our DFT code, 10 runs (315 atoms): 321 to 1,099 s each on 16 vCPUs (AMD EPYC, Intel Xeon)."]}